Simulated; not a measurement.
{"formula": "BaCoP2O7", "space_group": "P-1", "property": "pair of antisites", "of": {"defect": "Ba and Co on each other's sites", "charge": 0}, "method": {"name": "r²SCAN+U (U = 2.3 eV on Co) supercell, relaxed in a fixed cell", "program": "dft", "known_error": "It wasn't checked against measurement; in our tests larger cells changed it by up to 0.52 eV, and may change it by more where the two atoms aren't neighbours or leave their sites."}, "notes": ["Only the neutral defect was calculated, though in a crystal with a gap a charged one may cost less.", "The remaining notes are on the crystal's structure and ground state.", "In our tests on oxides, the gap in r²SCAN with a U missed measured ones by 0.5 eV on average, and was about as often too wide as too narrow.", "r²SCAN+U can choose the wrong magnetic order, or give one to a crystal that really has none."], "caution": "Some of these results are doubtful; see the notes after them.", "structure": {"cell": {"a": 5.337, "b": 7.33, "c": 7.596, "alpha": 102.75, "beta": 91.89, "gamma": 94.03}, "sites": [["Ba", "2i", 0.2037, 0.2761, 0.4316], ["Co", "2i", 0.1975, 0.1157, 0.8958], ["P", "2i", 0.2912, 0.6884, 0.9008], ["P", "2i", 0.2995, 0.7682, 0.2869], ["O", "2i", 0.0722, 0.8867, 0.2999], ["O", "2i", 0.1048, 0.8438, 0.9105], ["O", "2i", 0.2123, 0.52, 0.7554], ["O", "2i", 0.2726, 0.6262, 0.0912], ["O", "2i", 0.2957, 0.6511, 0.4272], ["O", "2i", 0.4394, 0.2278, 0.1059], ["O", "2i", 0.4533, 0.1113, 0.7032]], "relaxed_in": "r²SCAN+U (U = 2.3 eV on Co)", "starting_structure": "a measured one from the Crystallography Open Database"}, "values": {"energy_to_exchange_two_nearby_atoms_eV": null}, "ground_state": {"method": "r²SCAN+U", "program": "dft", "energy_above_hull_meV_per_atom": 0, "magnetic_order": "antiferromagnetic"}, "notes_on_the_results": {"notes": ["Its energy isn't settled. One Ba lies 6.6 Å away, about as far as the supercell reaches, yet its bond to one O, which is 5.9 Å from the defect, goes from 3.22 to 2.96 Å. So the distortion may be that of the defect and its copies together, and a lone one's may differ. In a supercell of 88 atoms that repeats every 10.4 Å, the calculation gave 3.27 eV for the exchange of Ba–Co (3.98 Å). A lone swap's energy in this crystal may be very different, so nothing here counts as a value. A learned potential (PET-OMat) gave DFT its first guess."]}, "run_times": {"this_property": ["The learned potential PET-OMat, relaxations of a supercell with an antisite pair (88 atoms, 3 defect positions): 3.0 min on 16 vCPUs (AMD EPYC).", "r²SCAN+U relaxation in a fixed cell, 7 runs (88 atoms, 6 k-points, spin-polarised): from 1.9 min (7 steps) to 8.6 min (9 steps) on 16 vCPUs, summing to 26 min.", "r²SCAN+U single point, 9 runs (spin-polarised): from 17 s (44 atoms, 12 k-points) to 2.6 min (88 atoms, 6 k-points) on 16 vCPUs (AMD EPYC), summing to 14 min.", "Together these used 11 vCPU-hours.", "Its runs, timed or not, include those on the perfect crystal."]}}